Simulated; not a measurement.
{"formula": "Sr2Zn2Bi3", "space_group": "C2/m", "property": "orbital make-up of the electronic states", "method": {"name": "r²SCAN+rVV10, with Löwdin's projections of the states", "program": "our DFT code", "known_error": "In our tests on 61 crystals, our DFT code and VASP agreed within 0.05 eV on a centre and 1 point on a share nine times in ten, but another choice of orbitals often changes a share by 10 to 60% of itself, and typically moves a centre by 0.1 eV, or by 0.3 for an early metal's d and 0.7 for a metal's p."}, "notes": ["Our DFT code projects the states on free atoms' orbitals, made orthogonal by Löwdin's method, and our own script averages over energy, so counts and shares are approximate.", "A shell's centre is the mean energy of the middle 80% of its filled states, over all its element's atoms, and its marks are the means around their 10% and 90% points. Its count includes its share of the bonds, so a formally empty shell has one too.", "In our tests against measurement (in arXiv:1505.05245 and arXiv:2007.11150), r²SCAN put the d states of Zn and Cd 1.6 to 3.2 eV too high.", "Energies are from the Fermi level, and states are counted down to −17 eV. A shell may have gaps between its marks, so its centre is a mean and needn't be a level. Weight in a distant band can pull a mark far out, and the centre too.", "Densities of states are of both spins, and are converged to about 5%, except beside narrow peaks and in dips. Those at the Fermi level are averaged over about 0.1 eV, so beside a steep edge they take in its tail.", "The rest of the states lies in shells that aren't named, such as most elements' outer s, or in no orbital, as between the atoms. Most metals' empty p shells aren't projected on, so their neighbours' counts and shares take in part of that weight.", "The empty d shell of Sr is projected on for the shares, and not for the counts.", "The d shell of Sr is wide enough to take in part of the neighbours' states, so its weight at the Fermi level can be too high.", "These states are calculated without spin–orbit coupling, which would split Bi 6p."], "caution": "The crystal's structure or ground state is in some doubt; see the notes after the results.", "structure": {"cell": {"a": 17.456, "b": 4.694, "c": 12.898, "beta": 126.65}, "sites": [["Sr", "4i", 0.0929, 0, 0.4351], ["Sr", "4i", 0.2414, 0, 0.8454], ["Zn", "4i", 0.0946, 0, 0.1585], ["Zn", "4i", 0.4614, 0, 0.1937], ["Bi", "4i", 0.1074, 0, 0.9538], ["Bi", "4i", 0.3406, 0, 0.6911], ["Bi", "4i", 0.4098, 0, 0.3639]], "relaxed_in": "r²SCAN+rVV10", "starting_structure": "a guess, made by putting other elements into another crystal's structure, and relaxing or resizing it with learned potentials"}, "values": {"filled_shells": {"Zn 3d": {"electrons_per_atom": 10.0, "centre_eV": -7.71, "lower_mark_eV": -7.8, "upper_mark_eV": -7.6}, "Bi 6s": {"electrons_per_atom": 1.8, "centre_eV": -11.18, "lower_mark_eV": -12.0, "upper_mark_eV": -8.2}, "Bi 6p": {"electrons_per_atom": 4.5, "centre_eV": -2.47, "lower_mark_eV": -4.9, "upper_mark_eV": -1.0}}, "states_at_the_fermi_level_per_eV_per_atom": 0.034, "mean_states_per_eV_per_atom_in_ranges_from_the_fermi_level": {"−1.5 to 0 eV": 0.35, "−0.3 to 0 eV": 0.047, "0 to 0.3 eV": 0.046, "0 to 1.5 eV": 0.31}, "shares_at_the_fermi_level_percent": {"Bi 6p": 65, "Sr 4d": 15, "Bi 6s": 3, "Zn 3d": 1, "the rest": 17}, "states_at_the_fermi_level_per_eV_per_atom_of_its_element": {"Sr 4d": 0.017, "Zn 3d": 0.001, "Bi 6s": 0.002, "Bi 6p": 0.051}}, "ground_state": {"method": "r²SCAN+rVV10", "program": "our DFT code", "energy_above_hull_meV_per_atom": 32, "magnetic_order": "none"}, "notes_on_the_results": {"notes": ["Within 1.5 eV of the Fermi level the density of states, per eV and atom and averaged over about 0.1 eV, is highest (0.80) at the lower end of that range. Within 1.5 eV of the Fermi level it is lowest (0.028) at +0.05 eV.", "The remaining notes are on the crystal's structure and ground state.", "The ground state's bands, in r²SCAN+rVV10, touch or overlap only slightly, and that functional can close a real gap."]}, "run_times": {"this_property": ["Our DFT code, r²SCAN+rVV10 single point with density of states, 2 runs (14 atoms, 8×8×8 k-mesh, 15×15×15 k-mesh for the density of states): 4.8 to 5.1 min each on 16 vCPUs (AMD EPYC).", "Of these, the runs added for the analysis of the shells (methods run: r²SCAN+rVV10) used 82 vCPU-minutes.", "Of these, the runs added for the analysis of the Fermi level (methods run: r²SCAN+rVV10) used 77 vCPU-minutes.", "A calculation may also rest on runs that weren't added for it."]}}